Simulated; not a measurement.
{"formula": "MoSe2", "space_group": "P6_3/mmc", "property": "a dopant's or impurity's charge states, levels and formation energy", "of": {"defect": "Br on Se's site"}, "series": ["Guests on Se's site in MoSe2 (P6_3/mmc)", "Br on Se's site in different crystals"], "results": {"r²SCAN+rVV10": {"method": {"name": "r²SCAN+rVV10 supercell at one k-point, searched from several starting structures in PBEsol, corrected for its size, and set against HSE06's band edges, with the energies of the states that are stable or nearly so from a larger supercell of 114 atoms at four k-points", "program": "VASP 6.6.1 for the supercells and the alignment of the band edges, and our DFT code for the host's permittivities, gap in HSE06 and competing phases, with our own scripts for the search, the relaxations and the size correction", "known_error": "As it's run here, 16 levels of single donors were 0.12 eV from measured ones on average, or 39% of their mean depth. It gave no value for 4 more, which may be the harder ones. The tests of the method as it's run here weren't blind: the calculation, and our rules for which values count, were refined after results on those cases had been seen, though nothing was fitted to them. With earlier builds and no larger supercell, a blind test missed our pass mark on 20 donors, whose depths were 0.15 eV from measured ones on average (75% of the mean depth). Formation energies were checked only for 8 interstitial 3d metals in Si, and were 0.43 eV (16%) from measured ones on average, and mostly too low.", "formation_energies": "They are VASP's, all lowered by 0.02 eV, which is our DFT code's difference from it on single points at a charge of +1, each with its own elements. That is because VASP's PAW files here are lighter."}, "values": {"host_band_gap_in_HSE06_eV": 1.39, "stable_charges": [1, 0, -1], "transition_levels": [{"charges": "+1/0", "above_valence_band_eV": 1.07, "below_conduction_band_eV": 0.32}, {"charges": "0/-1", "above_valence_band_eV": 1.32, "below_conduction_band_eV": 0.07}], "formation_energy_with_fermi_level_at_valence_band_top_eV": {"+1": 0.34, "0": 1.42, "-1": 2.74}, "formation_energy_with_fermi_level_in_mid_gap_eV": 1.04, "growth_for_these_energies": {"favours_the_defect": "most", "chemical_potentials_from_elements_at_0_K_eV": {"Br": -1.09, "Se": -1.06}, "in_equilibrium_with": ["solid MoBr₂ from the Materials Project"]}, "unpaired_electrons": {"+1": 0, "0": 1, "-1": 2}, "capture_of_a_carrier": {"check_of_the_relaxation_energy": {"method": "r²SCAN+rVV10 in VASP, on its own structures, corrected for each cell's size", "in_the_first_supercell_at_one_k_point_eV": 0.1, "in_114_atoms_with_four_k_points_eV": 0.1}, "charge_before": 0, "captures": "hole", "zero_phonon_line_eV": 1.07, "relaxation_energy_eV": 0.1, "mean_phonon_energy_meV": 26, "huang_rhys_factor": 3.8, "classical_barrier_to_nonradiative_capture_eV": 2.38, "emission_peak_if_radiative_eV": 0.97, "emission_width_at_300_K_eV": 0.18}}, "bader_charges": {"method": "Bader's partition of r²SCAN+rVV10's density in our DFT code, on VASP's structures and spins, in units of e. They are usually much smaller than formal charges.", "by_the_cell's_charge": {"+1": {"guest": -0.4, "atom_that_it_replaces": -0.53, "nearest_neighbours": [{"element": "Mo", "count": 3, "mean_charge": 1.08, "in_the_perfect_crystal": 1.07}]}, "0": {"guest": -0.45, "atom_that_it_replaces": -0.53, "nearest_neighbours": [{"element": "Mo", "count": 3, "mean_charge": 1.06, "in_the_perfect_crystal": 1.07}]}, "−1": {"guest": -0.5, "atom_that_it_replaces": -0.53, "nearest_neighbours": [{"element": "Mo", "count": 3, "mean_charge": 1.03, "in_the_perfect_crystal": 1.07}]}}}, "second_code": {"method": "Our DFT code repeated the stable states in r²SCAN+rVV10 as single points on VASP's structures and spins, with its own PAW files and its own energies of the elements. It then searched each for a lower electronic state, with the spin free and the atoms held. The structures, the band edges, any change in a larger supercell and any hydrogen-like estimate are taken from the first calculation, so those aren't checked.", "levels_above_valence_band": {"(+1/0)": {"VASP_eV": 1.07, "dft_eV": 1.08, "difference_as_percent_of_the_gap": 0.4}, "(0/−1)": {"VASP_eV": 1.32, "dft_eV": 1.33, "difference_as_percent_of_the_gap": 0.5}}, "formation_energy_from_the_elements_in_mid_gap": {"VASP_eV": 1.02, "dft_eV": 1.0, "difference_as_percent": -2.2}, "search_by_charge": {"+1": "It found no state more than 0.05 eV lower.", "0": "It found no state more than 0.05 eV lower.", "−1": "It found no state more than 0.05 eV lower."}}, "g0w0": {"method": "Our DFT code ran G₀W₀ from r²SCAN, without spin–orbit coupling, on the host's own cell, with a k-mesh of 5×5×2, and on the defect's closed shells, with the supercell's 54 sites and one k-point. A closed shell's quasiparticle gives the level with the atoms held, and our own code corrects that for the cell's size, taking its charge as a point. It also adds the change that treating the layers as dielectric slabs makes to r²SCAN+rVV10's level in that cell. VASP's energy of the relaxation that follows is added where an electron leaves, and subtracted where one arrives. A level that takes several electrons at once is the mean of its steps. These levels weren't converged in the cell's size or checked against measurements, and a d or f level can depend strongly on the functional from which G₀W₀ starts.", "host's_gap_eV": 1.3, "levels": {"(+1/0)": {"r²SCAN+rVV10's_level_as_percent_of_HSE06's_gap": 77, "G₀W₀'s_level_above_its_valence_band_eV": 1.03, "as_percent_of_its_gap": 79, "steps": [{"from_charge": 1, "to_charge": 0, "G₀W₀'s_level_with_the_atoms_held_eV": 1.14, "r²SCAN+rVV10's_relaxation_energy_eV": 0.11}]}}}}, "HSE06": {"method": {"name": "HSE06 supercell at one k-point, with the atoms relaxed from where r²SCAN+rVV10 left them after a search in PBEsol, and corrected for its size, with r²SCAN+rVV10's changes of energy in a larger supercell of 114 atoms at four k-points", "program": "Our DFT code, after the semilocal runs in VASP 6.6.1, with our own scripts for the search, the relaxations and the size correction", "known_error": "As it's run here, 19 levels of single donors were 0.10 eV from measured ones on average, or 32% of their mean depth. It gave no value for 1 more, which may be the harder ones. The tests of the method as it's run here weren't blind: the calculation, and our rules for which values count, were refined after results on those cases had been seen, though nothing was fitted to them. With an earlier build of VASP, no larger supercell and the atoms held, a blind test missed our pass mark on 20 donors, whose depths were 0.13 eV from measured ones on average (59% of the mean depth)."}, "values": {"host_band_gap_eV": 1.41, "stable_charges": [1, 0, -1], "transition_levels": [{"charges": "+1/0", "above_valence_band_eV": 0.98, "below_conduction_band_eV": 0.43}, {"charges": "0/-1", "above_valence_band_eV": 1.25, "below_conduction_band_eV": 0.16}], "capture_of_a_carrier": {"check_of_the_relaxation_energy": {"method": "r²SCAN+rVV10 in VASP, on its own structures, corrected for each cell's size", "in_the_first_supercell_at_one_k_point_eV": 0.1, "in_114_atoms_with_four_k_points_eV": 0.1}, "charge_before": 0, "captures": "hole", "zero_phonon_line_eV": 0.98, "relaxation_energy_eV": 0.14, "mean_phonon_energy_meV": 27, "huang_rhys_factor": 5.4, "classical_barrier_to_nonradiative_capture_eV": 1.2, "emission_peak_if_radiative_eV": 0.83, "emission_width_at_300_K_eV": 0.21}}}, "DD-RSH-CAM": {"method": {"name": "DD-RSH-CAM supercell at one k-point, with the atoms relaxed from where r²SCAN+rVV10 left them after a search in PBEsol, and corrected for its size, with r²SCAN+rVV10's changes of energy in a larger supercell of 114 atoms at four k-points", "program": "Our DFT code, after the semilocal runs in VASP 6.6.1, with our own scripts for the search, the relaxations and the size correction", "known_error": "As it's run here, 20 levels of single donors were 0.15 eV from measured ones on average, or 50% of their mean depth, and mostly too deep. The tests of the method as it's run here weren't blind: the calculation, and our rules for which values count, were refined after results on those cases had been seen, though nothing was fitted to them. With an earlier build of VASP, no larger supercell and the atoms held, a blind test missed our pass mark on 17 donors, whose depths were 0.19 eV from measured ones on average (79% of the mean depth)."}, "values": {"host_band_gap_eV": 1.38, "stable_charges": [1, 0, -1], "transition_levels": [{"charges": "+1/0", "above_valence_band_eV": 0.93, "below_conduction_band_eV": 0.45}, {"charges": "0/-1", "above_valence_band_eV": 1.21, "below_conduction_band_eV": 0.17}]}}}, "formation_energy_from_the_elements_in_mid_gap": {"about": "The guest comes from its element at 0 K, and any atom that it replaces returns to its own, so no compound limits their chemical potentials. The Fermi level is in the middle of HSE06's gap, and each method has its own lowest charge there. The elements have r²SCAN's structures and magnetic orders in each method, but for weak moments and moves worth under 0.05 eV, and any change that r²SCAN found in a larger supercell is added in each. Unless it's noted otherwise, the r²SCAN and rev-vdW-DF2 values are VASP's, shifted by our DFT code's difference from it on single points in r²SCAN. The HSE06 value comes from the same code and supercells as its levels, with no dispersion forces. The rev-vdW-DF2 value comes from single points in VASP on r²SCAN's structures and spins, at each charge within 0.5 eV of the lowest in r²SCAN. HSE06's and rev-vdW-DF2's formation energies haven't been checked against measurements.", "r²SCAN+rVV10": {"program": "VASP, shifted towards our DFT code", "charge": 1, "energy_eV": 1.0}, "HSE06": {"program": "our DFT code", "charge": 1, "energy_eV": 1.16, "by_charge_with_fermi_level_at_valence_band_top_eV": {"+1": 0.45, "0": 1.43, "−1": 2.68}}, "rev-vdW-DF2": {"program": "VASP, shifted towards our DFT code", "charge": 1, "energy_eV": 0.99}, "agreement": {"on_the_sign": "they agree", "spread_eV": 0.17, "spread_as_percent_of_the_mean_size": 16}}, "explaining_quantities": {"about": "These are for the first supercell, and the charges that came out stable, except those whose energy is only an estimate. Each functional relaxes from the last one's structure, and stops once it's predicted to gain under 8 meV more (16 in r²SCAN, after its first step), so distances may be a few hundredths of an Å off its own minimum, or still the last one's. One k-point can split bonds that should be equal, by as much as 6% for a soft centre in a narrow gap, and so a splitting of that size doesn't show a real distortion. A guest's move off its site may be false too. Orbitals are Kohn–Sham ones at the supercell's one k-point, which misses the band edges, and count from that functional's own valence-band top with no correction for the cell's charge, so they aren't transition levels. The nearest atoms needn't all be bonded.", "host_band_edges_on_r²SCAN+rVV10's_structure_with_the_mean_potentials_aligned": {"r²SCAN+rVV10": {"valence_band_top_eV": 0.0, "conduction_band_bottom_eV": 0.98}, "HSE06": {"valence_band_top_eV": -0.24, "conduction_band_bottom_eV": 1.15}}, "host_static_permittivity_in_r²SCAN_principal_values": [6.8, 16.4, 16.4], "r²SCAN+rVV10": {"moments_and_shares": "within VASP's atomic spheres", "nearest_atoms_of_the_replaced_atom_Å": {"Mo": [2.52, 2.53, 2.53]}, "by_charge": {"+1": {"no_atom_moved_in_this_functional": true, "nearest_atoms_Å": {"Mo": [2.57, 2.57, 2.57]}, "guest_off_its_site_Å": 0.05, "largest_move_of_a_host_atom_Å": 0.02, "the_cell's_moment_μB": 0, "highest_filled_orbital": {"eV": -0.3, "percent_on_the_guest": 0}, "lowest_empty_orbital": {"eV": 0.9, "percent_on_the_guest": 5}}, "0": {"nearest_atoms_Å": {"Mo": [2.61, 2.62, 2.72]}, "guest_off_its_site_Å": 0.13, "largest_move_of_a_host_atom_Å": 0.09, "the_cell's_moment_μB": 1, "moment_on_the_guest_μB": 0.04, "highest_filled_orbital": {"eV": 0.81, "percent_on_the_guest": 7}, "lowest_empty_orbital": {"eV": 1.11, "percent_on_the_guest": 4}}, "-1": {"nearest_atoms_Å": {"Mo": [2.67, 2.69, 2.73], "Se": [3.31, 3.31, 3.32, 3.32, 3.32]}, "guest_off_its_site_Å": 0.15, "largest_move_of_a_host_atom_Å": 0.11, "the_cell's_moment_μB": 2, "moment_on_the_guest_μB": 0.07, "highest_filled_orbital": {"eV": 1.05, "percent_on_the_guest": 5}, "lowest_empty_orbital": {"eV": 1.27, "percent_on_the_guest": 1}}}}, "HSE06": {"moments_and_shares": "Hirshfeld's and Voronoi's, in our DFT code", "nearest_atoms_of_the_replaced_atom_Å": {"Mo": [2.51, 2.51, 2.52]}, "by_charge": {"+1": {"no_atom_moved_in_this_functional": true, "nearest_atoms_Å": {"Mo": [2.55, 2.56, 2.56]}, "guest_off_its_site_Å": 0.05, "largest_move_of_a_host_atom_Å": 0.02, "the_cell's_moment_μB": 0, "highest_filled_orbital": {"eV": -0.32, "percent_on_the_guest": 0}, "lowest_empty_orbital": {"eV": 1.31, "percent_on_the_guest": 4}}, "0": {"nearest_atoms_Å": {"Mo": [2.58, 2.61, 2.7]}, "guest_off_its_site_Å": 0.12, "largest_move_of_a_host_atom_Å": 0.11, "the_cell's_moment_μB": 1, "moment_on_the_guest_μB": 0.06, "highest_filled_orbital": {"eV": 0.58, "percent_on_the_guest": 7}, "lowest_empty_orbital": {"eV": 1.57, "percent_on_the_guest": 5}}, "-1": {"nearest_atoms_Å": {"Mo": [2.66, 2.69, 2.72], "Se": [3.31, 3.32, 3.32, 3.33]}, "guest_off_its_site_Å": 0.15, "largest_move_of_a_host_atom_Å": 0.12, "the_cell's_moment_μB": 2, "moment_on_the_guest_μB": 0.11, "highest_filled_orbital": {"eV": 1.04, "percent_on_the_guest": 6}, "lowest_empty_orbital": {"eV": 1.69, "percent_on_the_guest": 0}}}}, "DD-RSH-CAM": {"moments_and_shares": "Hirshfeld's and Voronoi's, in our DFT code", "nearest_atoms_of_the_replaced_atom_Å": {"Mo": [2.51, 2.52, 2.52]}, "by_charge": {"+1": {"no_atom_moved_in_this_functional": true, "nearest_atoms_Å": {"Mo": [2.55, 2.56, 2.56]}, "guest_off_its_site_Å": 0.05, "largest_move_of_a_host_atom_Å": 0.02, "the_cell's_moment_μB": 0, "highest_filled_orbital": {"eV": -0.31, "percent_on_the_guest": 0}, "lowest_empty_orbital": {"eV": 1.31, "percent_on_the_guest": 5}}, "0": {"nearest_atoms_Å": {"Mo": [2.57, 2.62, 2.65]}, "guest_off_its_site_Å": 0.08, "largest_move_of_a_host_atom_Å": 0.12, "the_cell's_moment_μB": 1, "moment_on_the_guest_μB": 0.04, "highest_filled_orbital": {"eV": 0.47, "percent_on_the_guest": 6}, "lowest_empty_orbital": {"eV": 1.56, "percent_on_the_guest": 4}}, "-1": {"nearest_atoms_Å": {"Mo": [2.66, 2.68, 2.71], "Se": [3.31, 3.32, 3.32]}, "guest_off_its_site_Å": 0.14, "largest_move_of_a_host_atom_Å": 0.12, "the_cell's_moment_μB": 2, "moment_on_the_guest_μB": 0.1, "highest_filled_orbital": {"eV": 0.95, "percent_on_the_guest": 6}, "lowest_empty_orbital": {"eV": 1.68, "percent_on_the_guest": 0}}}}}, "structure": {"host": {"relaxed_in": "r²SCAN+rVV10", "relaxed_by": "our DFT code", "cell": {"a": 3.305, "c": 13.093}, "sites": [["Mo", "2c", "1/3", "2/3", 0.25], ["Se", "4f", "1/3", "2/3", 0.6234]], "starting_structure": "a calculated one from the Materials Project"}, "defect_in_r²SCAN+rVV10": {"supercell_vectors_Å": [[9.916, 0.0, 0.0], [4.958, 8.588, 0.0], [0.0, 0.0, 13.093]], "the_16_nearest_atoms_from_the_guest_by_charge_Å": {"+1": [["Mo", -1.67, -0.96, 1.7], ["Mo", 1.67, -0.96, 1.7], ["Mo", 0.0, 1.93, 1.7], ["Se", 3.32, 0.0, 0.05], ["Se", 1.66, 2.87, 0.04], ["Se", -3.32, 0.0, 0.05], ["Se", -1.66, -2.87, 0.05], ["Se", 1.66, -2.87, 0.04], ["Se", -1.66, 2.88, 0.04], ["Se", 0.0, 0.0, 3.34], ["Se", -1.65, -0.95, -3.19], ["Se", 1.66, -0.95, -3.19], ["Se", 0.0, 1.91, -3.19], ["Mo", 0.01, -3.8, 1.71], ["Mo", -3.29, 1.91, 1.71], ["Mo", 3.3, 1.91, 1.71]], "0": [["Mo", -1.64, -0.99, 1.77], ["Mo", 0.02, 1.93, 1.78], ["Mo", 1.72, -1.06, 1.83], ["Se", -1.64, 2.84, 0.11], ["Se", -3.29, -0.04, 0.13], ["Se", 1.69, 2.85, 0.13], ["Se", 3.32, -0.04, 0.15], ["Se", -1.63, -2.9, 0.13], ["Se", 1.68, -2.92, 0.11], ["Se", 0.04, -0.03, 3.4], ["Se", 0.03, 1.88, -3.11], ["Se", -1.62, -0.99, -3.11], ["Se", 1.68, -0.99, -3.11], ["Mo", -3.26, 1.87, 1.79], ["Mo", 3.34, 1.9, 1.79], ["Mo", 0.04, -3.85, 1.79]], "-1": [["Mo", -1.68, -0.99, 1.82], ["Mo", 1.7, -1.01, 1.83], ["Mo", -0.04, 2.01, 1.84], ["Se", -3.31, 0.0, 0.16], ["Se", 3.31, 0.0, 0.17], ["Se", 1.65, 2.87, 0.17], ["Se", -1.66, -2.87, 0.15], ["Se", 1.65, -2.88, 0.14], ["Se", -1.68, 2.89, 0.13], ["Se", 0.01, 0.02, 3.42], ["Se", -1.65, -0.94, -3.08], ["Se", 1.66, -0.94, -3.08], ["Se", 0.0, 1.92, -3.08], ["Mo", 0.0, -3.8, 1.81], ["Mo", -3.3, 1.93, 1.81], ["Mo", 3.33, 1.93, 1.81]]}}}, "notes": {"on all the methods": ["Charges from +1 to −1 were calculated, in a supercell of 54 atoms whose images lie 9.9 Å apart. There, at one mean-value k-point, away from Γ, VASP relaxed 30 defect structures with PBEsol, and then, with r²SCAN+rVV10, the best at each charge that the defect held. A relaxation stops, often at its first step in the second functional, once it is predicted to gain under 4 meV more in the first or 8 meV in the second (16 after its first step), and that gain is counted. One that runs out of steps may have up to 50 meV left. The size correction (after Kumagai and Oba) uses a static permittivity of 6.8 to 16.4 by axis. That correction takes the crystal as uniform, and served for the search's comparisons of sites, structures and spins in PBEsol and r²SCAN+rVV10, and for relaxation energies. For the formation energies and levels it was then replaced, in each functional and supercell, by a like correction for a Gaussian charge in a stack of dielectric slabs, one for each layer, with 0.6 Å of vacuum between them and the same overall permittivities. That includes a dipole across the nearest gap between layers, whose size was matched to the far atoms' potentials. None of the tests against measurements used the slabs. Of the structures in PBEsol, 20 began from random distortions, at charges of +1, 0 and −1. Where PBEsol left other forms near the best there, the lowest few were relaxed in r²SCAN+rVV10 too. That stage found no clearly lower state that is counted.", "Each layer's mean position in its plane was held, since in a supercell one defect can make whole layers slide, as it couldn't in a large crystal.", "Only the nearest neighbours are listed, so longer bonds may be left out.", "Every value leaves out spin–orbit coupling, which in r²SCAN+rVV10 hardly changes the host's gap.", "The host was relaxed with its symmetry kept. On a coarser k-mesh that both codes took, VASP's gap with the supercell's PAW files differs from our DFT code's in HSE06 by −0.001 eV (−0.1%), and in DD-RSH-CAM by +0.014 eV (+1.0%).", "DD-RSH-CAM's share of exact exchange comes from the electronic permittivity in r²SCAN, and wasn't made self-consistent. Fitted to the screening in the random-phase approximation on r²SCAN's bands, its inverse range is 1.35 Å⁻¹.", "The search can still miss a lower structure. In 91 settled defects of a random sample, twelve further random starting structures at each charge that they held lowered the least energy at some Fermi level by over 0.1 eV in 11, in r²SCAN's first supercell. The median of those falls was 0.4 eV (17% of the gap), and the largest 1.9 eV. Counting unstable charges too, 27 of 424 states fell by over 0.1 eV. This record's values include no such further random structures.", "To scale any error here, 0.1 eV is 7.2% of this crystal's gap in HSE06. The tests and other runs of ours that the methods' notes cite mostly used earlier builds of the programs."], "on r²SCAN+rVV10": ["Aligned by the mean electrostatic potential, HSE06's valence-band top lies 0.24 eV below r²SCAN+rVV10's, and its conduction-band bottom 0.18 eV above r²SCAN+rVV10's, whose gap is 0.98 eV with the supercell's settings. Unless it is said below, a deep level stays put while those edges move, so its depth changes by that edge's shift.", "With r²SCAN+rVV10, VASP also relaxed the states that are stable or nearly so in a larger supercell, of 114 atoms whose images lie 14.4 Å apart, and corrected them likewise. That changed their energies by −0.01 eV at +1, −0.01 eV at 0, +0.01 eV at 0 with the electron trapped and −0.06 eV at −1. In that cell they and the perfect crystal were last relaxed with four k-points in place of one, which by itself changed their energies by up to 0.02 eV, except that a state with a trapped or a widely spread carrier kept one, and takes that change from a state without it. The results include those changes, while the structures and the relaxation that follows a capture are the first cell's. Any other charge takes the change of the nearest one that was repeated without a trapped carrier. Counting from the valence-band top, the first cell alone gave (+1/0) at 1.07 eV; (0/−1) at 1.37 eV.", "At a charge of +1, it has 3 Mo at 2.57 Å, where Se had 3 Mo at 2.53 Å. At a charge of 0, with one unpaired electron and 50% of the atoms' spin on one Mo, it has 3 Mo at 2.61 to 2.72 Å, where Se had 3 Mo at 2.53 Å. At a charge of −1, with two unpaired electrons and 74% of the atoms' spin on three Mo, it has 3 Mo at 2.67 to 2.73 Å, where Se had 3 Mo at 2.53 Å.", "At a charge of 0 the defect can capture a hole from the valence-band top, which frees 1.07 eV. The atoms then move, by 1.4 amu^½ Å in mass-weighted distance, and give 0.10 eV to phonons, so the emission peaks at 0.97 eV. By the forces that set off that motion, the phonons' mean energy is 26 meV, and so the Huang–Rhys factor is 3.8. That makes the band 0.12 eV wide at half its height in the cold, and 0.18 eV at 300 K. The two states' parabolas cross 2.4 eV up, which is the classical barrier to capture without light. Any error in HSE06's gap passes into these energies. Stiff modes rule the phonons' mean energy, so the Huang–Rhys factor is a lower bound. In our tests of an earlier version of this method in GaN, emission peaks were 0.15 to 0.9 eV too low, or 4 to 26% of its gap.", "Br₂ is taken as no richer than at 1000 K and 1 bar, and all else is at 0 K.", "The level (0/−1) lies inside r²SCAN's own conduction band, and would leave the gap if it moved with that edge to HSE06's. The level (0/−1) lies so near the conduction-band bottom that the charge −1 may not be stable.", "The chemical potentials rest on energies at 0 K in r²SCAN+rVV10, by our DFT code, of the elements, the host and any competing phases, each relaxed within its symmetry and searched for lower magnetic states in small cells. Those phases were picked from lists of known and predicted crystals by earlier calculations and learned potentials' estimates, so one may have been missed. Unmeasured cells that seem to be only the host with a little of the guest weren't counted.", "The formation energy depends only on the difference between the two chemical potentials, and other pairs may give the same."], "on HSE06": ["Our DFT code then relaxed the perfect cell and four of the defect's structures in HSE06, on the same lattice but without dispersion forces. The perfect cell's atoms moved by up to 0.02 Å, which gained 0.16 eV, and the defect's structures were given the same moves beforehand. The valence-band top and the gap of 1.41 eV are HSE06's by our DFT code for the crystal's own cell, whose atoms were relaxed likewise, but on a k-mesh and with its symmetry kept. That widened the gap by 0.02 eV.", "At each structure's end our DFT code searched for a lower electronic state, with the net spin free. The atoms were held in that search, so it can miss a state that is lower only once they have moved. For the states that count it found none more than 0.03 eV lower.", "With r²SCAN+rVV10, VASP also relaxed the states that are stable or nearly so in a larger supercell, of 114 atoms whose images lie 14.4 Å apart, and corrected them likewise. That changed their energies by −0.01 eV at +1, −0.01 eV at 0 and −0.06 eV at −1. In that cell they and the perfect crystal were last relaxed with four k-points in place of one, which by itself changed their energies by up to 0.02 eV, except that a state with a trapped or a widely spread carrier kept one, and takes that change from a state without it. HSE06 wasn't run in that cell, and its energies at those charges are given the same changes. Any other charge takes the change of the nearest one that was repeated without a trapped carrier. Where its own electron is spread and not trapped, that state takes the change of the one without it.", "As the Fermi level rises through the gap, the defect's charge goes from +1 to 0, then −1. (+1/0) lies 0.98 eV above the valence-band top and 0.43 eV below the conduction-band bottom. (0/−1) lies 1.25 eV above the valence-band top and 0.16 eV below the conduction-band bottom.", "Counting from the valence-band top, the study from r²SCAN+rVV10's energies, in HSE06's gap of 1.39 eV on r²SCAN's structure, has (+1/0) at 1.07 eV; (0/−1) at 1.32 eV.", "At a charge of +1, it has 3 Mo at 2.56 Å, where Se had 3 Mo at 2.51 Å. At a charge of 0, with one unpaired electron and 70% of the atoms' spin on two Mo, it has 3 Mo at 2.58 to 2.70 Å, where Se had 3 Mo at 2.51 Å. At a charge of −1, with two unpaired electrons and 74% of the atoms' spin on three Mo, it has 3 Mo at 2.66 to 2.72 Å, where Se had 3 Mo at 2.51 Å.", "The defect's own relaxation in HSE06 gained 0.00 eV at +1, 0.02 eV at 0 and 0.02 eV at −1.", "At a charge of 0 the defect can capture a hole from the valence-band top, which frees 0.98 eV. The atoms then move, by 1.6 amu^½ Å in mass-weighted distance, and give 0.14 eV to phonons, so the emission peaks at 0.83 eV. By the forces that set off that motion, the phonons' mean energy is 27 meV, and so the Huang–Rhys factor is 5.4. That makes the band 0.15 eV wide at half its height in the cold, and 0.21 eV at 300 K. The two states' parabolas cross 1.2 eV up, which is the classical barrier to capture without light. Any error in HSE06's gap passes into these energies. Stiff modes rule the phonons' mean energy, so the Huang–Rhys factor is a lower bound. This hybrid's light, as it's calculated here, wasn't checked against measurement."], "on DD-RSH-CAM": ["Our DFT code then relaxed the perfect cell and four of the defect's structures in DD-RSH-CAM, on the same lattice but without dispersion forces. The perfect cell's atoms moved by up to 0.02 Å, which gained 0.14 eV, and the defect's structures were given the same moves beforehand. The valence-band top and the gap of 1.38 eV are DD-RSH-CAM's by our DFT code for the crystal's own cell, whose atoms were relaxed likewise, but on a k-mesh and with its symmetry kept. That widened the gap by 0.02 eV. DD-RSH-CAM's share of exact exchange falls from 100% at short range to 8% at long range, which is the inverse of the crystal's electronic permittivity, and is half way between at 0.4 Å. Where a band edge is made of d levels whose shell isn't full, DD-RSH-CAM's gap can be far too wide: by 1 to 3 eV in the monoxides from MnO to NiO (Liu et al., 2020, J. Phys.: Condens. Matter 32, 015502). In our tests it is 0.7 eV too wide in TiO₂, whose shell is empty, and in LiCoO₂, whose cobalt has no moment, it is 6.5 eV where HSE06 gives 4.2.", "At each structure's end our DFT code searched for a lower electronic state, with the net spin free. The atoms were held in that search, so it can miss a state that is lower only once they have moved. For the states that count it found none more than 0.03 eV lower.", "With r²SCAN+rVV10, VASP also relaxed the states that are stable or nearly so in a larger supercell, of 114 atoms whose images lie 14.4 Å apart, and corrected them likewise. That changed their energies by −0.01 eV at +1, −0.01 eV at 0 and −0.06 eV at −1. In that cell they and the perfect crystal were last relaxed with four k-points in place of one, which by itself changed their energies by up to 0.02 eV, except that a state with a trapped or a widely spread carrier kept one, and takes that change from a state without it. DD-RSH-CAM wasn't run in that cell, and its energies at those charges are given the same changes. Any other charge takes the change of the nearest one that was repeated without a trapped carrier. Where its own electron is spread and not trapped, that state takes the change of the one without it.", "As the Fermi level rises through the gap, the defect's charge goes from +1 to 0, then −1. (+1/0) lies 0.93 eV above the valence-band top and 0.45 eV below the conduction-band bottom. (0/−1) lies 1.21 eV above the valence-band top and 0.17 eV below the conduction-band bottom.", "Counting from the valence-band top, the study from r²SCAN+rVV10's energies, in HSE06's gap of 1.4 eV, has (+1/0) at 1.07 eV; (0/−1) at 1.32 eV. That puts (+1/0) 0.32 eV and (0/−1) 0.07 eV below HSE06's conduction-band bottom.", "At a charge of +1, it has 3 Mo at 2.56 Å, where Se had 3 Mo at 2.51 Å. At a charge of 0, with one unpaired electron and 67% of the atoms' spin on two Mo, it has 3 Mo at 2.57 to 2.65 Å, where Se had 3 Mo at 2.51 Å. At a charge of −1, with two unpaired electrons and 72% of the atoms' spin on three Mo, it has 3 Mo at 2.66 to 2.71 Å, where Se had 3 Mo at 2.51 Å.", "The defect's own relaxation in DD-RSH-CAM gained 0.00 eV at +1, 0.03 eV at 0 and 0.03 eV at −1.", "At a charge of 0 the defect can capture a hole from the valence-band top, which frees 0.93 eV. The atoms then move, by 1.8 amu^½ Å in mass-weighted distance, and give 0.17 eV to phonons, so the emission peaks at 0.76 eV. By the forces that set off that motion, the phonons' mean energy is 26 meV, and so the Huang–Rhys factor is 6.5. That makes the band 0.16 eV wide at half its height in the cold, and 0.23 eV at 300 K. The two states' parabolas cross 0.86 eV up, which is the classical barrier to capture without light. Any error in DD-RSH-CAM's gap passes into these energies. Stiff modes rule the phonons' mean energy, so the Huang–Rhys factor is a lower bound. This hybrid's light, as it's calculated here, wasn't checked against measurement."]}, "run_times": ["HSE06 single point, with a search for lower states, in our DFT code, 2 runs (54 atoms): 296 to 351 s each on 8 vCPUs (AMD EPYC, Intel Xeon).", "HSE06 relaxation, with a search for lower states, in our DFT code, 5 runs (54 atoms): 194 to 2,434 s each on 8 vCPUs (AMD EPYC, Intel Xeon).", "HSE06 band edges of the host in our DFT code (6 atoms): 7 s on 16 vCPUs (AMD EPYC).", "HSE06 relaxation of the host's own cell in our DFT code (6 atoms): 10 s on 8 vCPUs (AMD EPYC).", "HSE06 band edges of the host in our DFT code (6 atoms): 25 s on 8 vCPUs (Intel Xeon).", "DD-RSH-CAM single point, with a search for lower states, in our DFT code, 2 runs (54 atoms): 239 to 367 s each on 8 vCPUs (AMD EPYC, Intel Xeon).", "DD-RSH-CAM relaxation, with a search for lower states, in our DFT code, 5 runs (54 atoms): 278 to 2,614 s each on 8 vCPUs (AMD EPYC, Intel Xeon).", "DD-RSH-CAM band edges of the host in our DFT code (6 atoms): 7 s on 16 vCPUs (AMD EPYC).", "DD-RSH-CAM relaxation of the host's own cell in our DFT code (6 atoms): 13 s on 8 vCPUs (AMD EPYC).", "DD-RSH-CAM band edges of the host in our DFT code (6 atoms): 30 s on 8 vCPUs (Intel Xeon).", "HSE06 single point of a reference in our DFT code, 2 runs (3 to 4 atoms): 9 to 17 s each on 8 vCPUs (AMD EPYC).", "r²SCAN+rVV10 single point, with a search for lower states, in our DFT code, 4 runs (54 atoms): 103 to 427 s each on 8 vCPUs (AMD EPYC, Intel Xeon).", "r²SCAN+rVV10 single point of a reference in our DFT code, 2 runs (3 to 4 atoms): 3 s each on 8 vCPUs (AMD EPYC).", "G₀W₀ of the host in our DFT code (6 atoms): 16 s on 16 vCPUs (AMD EPYC).", "G₀W₀ of a doped supercell in our DFT code (54 atoms): 69 s on 16 vCPUs (AMD EPYC)."]}